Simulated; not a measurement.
{"formula": "Ba3Ta4O12", "space_group": "Im-3m", "property": "orbital make-up of the electronic states", "method": {"name": "r²SCAN, with Löwdin's projections of the states", "program": "our DFT code", "known_error": "In our tests on 61 crystals, our DFT code and VASP agreed within 0.05 eV on a centre and 1 point on a share nine times in ten, but another choice of orbitals often changes a share by 10 to 60% of itself, and typically moves a centre by 0.1 eV, or by 0.3 for an early metal's d and 0.7 for a metal's p."}, "notes": ["Our DFT code projects the states on free atoms' orbitals, made orthogonal by Löwdin's method, and our own script averages over energy, so counts and shares are approximate.", "A shell's centre is the mean energy of the middle 80% of its filled states, over all its element's atoms, and its marks are the means around their 10% and 90% points. Its count includes its share of the bonds, so a formally empty shell has one too.", "What a shell has below the lowest energy that is counted, as in the 2s bands of N, O and F, is left out, so its count can be short.", "Energies are from the Fermi level, and states are counted down to −12 eV, or −17 for Ba 5p. A shell may have gaps between its marks, so its centre is a mean and needn't be a level. Weight in a distant band can pull a mark far out, and the centre too.", "Densities of states are of both spins, and are converged to about 5%, except beside narrow peaks and in dips. Those at the Fermi level are averaged over about 0.1 eV, so beside a steep edge they take in its tail.", "The rest of the states lies in shells that aren't named, such as most elements' outer s, or in no orbital, as between the atoms. Most metals' empty p shells aren't projected on, so their neighbours' counts and shares take in part of that weight.", "The empty d shell of Ba is projected on for the shares, and not for the counts.", "The d shell of Ba is wide enough to take in part of the neighbours' states, so its weight at the Fermi level can be too high.", "These states are calculated without spin–orbit coupling, which would split Ba 5p and Ta 5d."], "values": {"filled_shells": {"Ba 5p": {"electrons_per_atom": 5.9, "centre_eV": -13.77, "lower_mark_eV": -14.1, "upper_mark_eV": -11.6}, "Ta 5d": {"electrons_per_atom": 2.5, "centre_eV": -6.14, "lower_mark_eV": -8.5, "upper_mark_eV": -0.4}, "O 2p": {"electrons_per_atom": 5.0, "centre_eV": -5.8, "lower_mark_eV": -8.0, "upper_mark_eV": -4.3}}, "states_at_the_fermi_level_per_eV_per_atom": 0.18, "mean_states_per_eV_per_atom_in_ranges_from_the_fermi_level": {"−1.5 to 0 eV": 0.07, "−0.3 to 0 eV": 0.17, "0 to 0.3 eV": 0.2, "0 to 1.5 eV": 0.28}, "shares_at_the_fermi_level_percent": {"Ta 5d": 85, "O 2p": 10, "Ba 5d": 3, "the rest": 2}, "states_at_the_fermi_level_per_eV_per_atom_of_its_element": {"Ba 5d": 0.034, "Ta 5d": 0.74, "O 2p": 0.029}}, "structure": {"cell": {"a": 8.09}, "sites": [["Ba", "6b", 0, 0.5, 0.5], ["Ta", "8c", 0.25, 0.25, 0.25], ["O", "24h", 0, 0.2538, 0.2538]], "relaxed_in": "r²SCAN", "starting_structure": "a calculated one from the Alexandria database"}, "ground_state": {"method": "r²SCAN", "program": "our DFT code", "energy_above_hull_meV_per_atom": 26, "magnetic_order": "none"}, "notes_on_the_results": {"notes": ["Within 1.5 eV of the Fermi level the density of states, per eV and atom and averaged over about 0.1 eV, is highest (0.38) at the upper end of that range. Unaveraged, it is under 0.002, as in a gap or a very light band, from about −3.77 to −0.72 eV."]}, "run_times": {"this_property": ["Our DFT code, r²SCAN single point with density of states, 2 runs (19 atoms, 6×6×6 k-mesh, 12×12×12 k-mesh for the density of states): 14 to 16 s each on 16 vCPUs (AMD EPYC).", "Of these, the runs added for the analysis of the shells (methods run: r²SCAN) used 4.3 vCPU-minutes.", "Of these, the runs added for the analysis of the Fermi level (methods run: r²SCAN) used 3.7 vCPU-minutes.", "A calculation may also rest on runs that weren't added for it."]}}